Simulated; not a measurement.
{"formula": "Y3MnAu5", "space_group": "R-3", "property": "orbital make-up of the electronic states", "method": {"name": "r²SCAN, with Löwdin's projections of the states", "program": "our DFT code", "known_error": "In our tests on 61 crystals, our DFT code and VASP agreed within 0.05 eV on a centre and 1 point on a share nine times in ten, but another choice of orbitals often changes a share by 10 to 60% of itself, and typically moves a centre by 0.1 eV, or by 0.3 for an early metal's d and 0.7 for a metal's p."}, "notes": ["Our DFT code projects the states on free atoms' orbitals, made orthogonal by Löwdin's method, and our own script averages over energy, so counts and shares are approximate.", "A shell's centre is the mean energy of the middle 80% of its filled states, over all its element's atoms, and its marks are the means around their 10% and 90% points. Its count includes its share of the bonds, so a formally empty shell has one too.", "Energies are from the Fermi level, and states are counted down to −12 eV, or −17 for Y 4d. A shell may have gaps between its marks, so its centre is a mean and needn't be a level. Weight in a distant band can pull a mark far out, and the centre too.", "Densities of states are of both spins, and are converged to about 5%, except beside narrow peaks and in dips. Those at the Fermi level are averaged over about 0.1 eV, so beside a steep edge they take in its tail.", "The rest of the states lies in shells that aren't named, such as most elements' outer s, or in no orbital, as between the atoms. Most metals' empty p shells aren't projected on, so their neighbours' counts and shares take in part of that weight.", "The d shell of Y is wide enough to take in part of the neighbours' states, so its weight in the filled states and at the Fermi level can be too high.", "These states are calculated without spin–orbit coupling, which would split Au 5d.", "The remaining notes are on the crystal's structure and ground state.", "r²SCAN can give a metal moments that are too large, or that the real one lacks, and can choose the wrong order."], "caution": "The crystal's structure or ground state is in some doubt; see the notes after the results.", "structure": {"cell": {"a": 8.513, "c": 18.156}, "sites": [["Y", "18f", 0.0104, 0.289, 0.0987], ["Mn", "6c", 0, 0, 0.3462], ["Au", "3a", 0, 0, 0], ["Au", "3b", 0, 0, 0.5], ["Au", "6c", 0, 0, 0.1992], ["Au", "18f", 0.004, 0.3863, 0.9367]], "relaxed_in": "r²SCAN", "starting_structure": "a measured one from the Crystallography Open Database"}, "values": {"filled_shells": {"Y 4d": {"electrons_per_atom": 2.2, "centre_eV": -2.81, "lower_mark_eV": -6.1, "upper_mark_eV": -0.3}, "Mn 3d": {"electrons_per_atom": 5.4, "centre_eV": -3.55, "lower_mark_eV": -5.6, "upper_mark_eV": -2.0}, "Au 5d": {"electrons_per_atom": 9.6, "centre_eV": -5.06, "lower_mark_eV": -6.1, "upper_mark_eV": -3.8}}, "states_at_the_fermi_level_per_eV_per_atom": 0.54, "mean_states_per_eV_per_atom_in_ranges_from_the_fermi_level": {"−1.5 to 0 eV": 0.42, "−0.3 to 0 eV": 0.55, "0 to 0.3 eV": 0.62, "0 to 1.5 eV": 0.67}, "shares_at_the_fermi_level_percent": {"Y 4d": 52, "Mn 3d": 7, "Au 5d": 6, "the rest": 35}, "states_at_the_fermi_level_per_eV_per_atom_of_its_element": {"Y 4d": 0.84, "Mn 3d": 0.32, "Au 5d": 0.057}}, "ground_state": {"method": "r²SCAN", "program": "our DFT code", "energy_above_hull_meV_per_atom": 16, "magnetic_order": "antiferromagnetic", "kind_of_order_is_decided_in_this_method": false}, "notes_on_the_results": {"notes": ["Within 1.5 eV of the Fermi level the density of states, per eV and atom and averaged over about 0.1 eV, is highest (0.97) at +1.35 eV. Within 1.5 eV of the Fermi level it is lowest (0.25) at −1.25 eV.", "The remaining notes are on the crystal's structure and ground state.", "The magnetic order is undecided, since the lowest states are too close to rank with confidence."]}, "run_times": {"this_property": ["Our DFT code, r²SCAN single point with density of states (36 atoms, 5×5×5 k-mesh, 9×9×9 k-mesh for the density of states, spin-polarised): 12 min on 16 vCPUs (AMD EPYC)."]}}